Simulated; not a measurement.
{"formula": "La3LuBeS7", "space_group": "P6_3", "property": "electric field gradients and quadrupole couplings", "method": {"name": "r²SCAN", "program": "dft", "known_error": "In our tests on 74 crystals, 83 quadrupole couplings of various elements lay typically 10% from the measured ones, and within 25% four times in five, though small ones can be far off."}, "notes": ["The gradients are for atoms at rest. Vzz is the tensor's principal value of largest size. A coupling is the size of eQVzz/h, for the isotope's tabulated quadrupole moment Q (Stone, IAEA, INDC(NDS)-0833, 2021). A site's number counts its element's sites in the structure's order.", "Spin–orbit coupling is left out, which can move the gradients at and beside Lu. In our tests it moved some heavy elements' by next to nothing, and Bi's in Bi₂Se₃ by over half.", "The remaining notes are on the crystal's structure and ground state.", "The gap in r²SCAN is typically 20 to 30% too narrow, by our tests."], "values": {"sites": {"La": {"Vzz_1e21_V_per_m2": 9.42, "asymmetry": 0.63, "Vzz_axis": "at 59° to its shortest bond (to S)", "isotope": "139La", "quadrupole_coupling_size_MHz": 46.9, "highest_NQR_line_MHz": 9.63}, "Lu": {"Vzz_1e21_V_per_m2": -3.79, "asymmetry": 0.0, "isotope": "175Lu", "quadrupole_coupling_size_MHz": 320, "highest_NQR_line_MHz": 68.6}, "Be": {"Vzz_1e21_V_per_m2": 0.079, "asymmetry": 0.0, "isotope": "9Be", "quadrupole_coupling_size_MHz": 0.101, "highest_NQR_line_MHz": 0.05}, "S1": {"Vzz_1e21_V_per_m2": 2.37, "asymmetry": 0.0, "isotope": "33S", "quadrupole_coupling_size_MHz": 3.97, "highest_NQR_line_MHz": 1.99}, "S2": {"Vzz_1e21_V_per_m2": -1.6, "asymmetry": 0.41, "isotope": "33S", "quadrupole_coupling_size_MHz": 2.68, "highest_NQR_line_MHz": 1.38}, "S3": {"Vzz_1e21_V_per_m2": 2.38, "asymmetry": 0.54, "isotope": "33S", "quadrupole_coupling_size_MHz": 4.0, "highest_NQR_line_MHz": 2.09}}}, "structure": {"cell": {"a": 10.272, "c": 6.22}, "sites": [["La", "6c", 0.1397, 0.3968, 0], ["Lu", "2a", 0, 0, 0.2971], ["Be", "2b", "1/3", "2/3", 0.4118], ["S", "2b", "1/3", "2/3", 0.7585], ["S", "6c", 0.085, 0.2364, 0.5492], ["S", "6c", 0.1151, 0.5944, 0.2806]], "relaxed_in": "r²SCAN", "starting_structure": "a calculated one from the Materials Project"}, "ground_state": {"method": "r²SCAN", "program": "dft", "energy_above_hull_meV_per_atom": 95, "magnetic_order": "none"}, "run_times": {"this_property": ["r²SCAN single point with electric field gradients (24 atoms, 96 k-points): 21 s on 16 vCPUs (AMD EPYC)."]}}